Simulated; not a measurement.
{"material": "WIr₃ on Si(110)", "family": "metallic compounds on silicon and germanium", "design": {"semiconductor": "Si", "face": "(110)", "contact": "WIr3"}, "name": "WIr₃ on Si(110)", "semiconductor": "Si", "semiconductor_face": "(110)", "contact": "WIr3", "contact_structure": "relaxed from COD 1538094", "contact_space_group": "P6_3/mmc", "spin": "none, so any magnetic order is left out", "terminating_element": null, "segregated_element": null, "method": "Periodic cells of alternating semiconductor and contact, each with two interfaces and its own orientation of the contact, which takes the strain. The learned potential PET-MAD chose each cell's endings and arrangement. Our DFT code then relaxed all but the semiconductor's middle in r²SCAN (PAW, 480 eV). A barrier joins r²SCAN's Fermi level to the bulk's HSE06 band edges through the electrostatic potential in that middle, with spin–orbit coupling in the valence edge. It and the interface energy are means of the cell's two interfaces. The interface energy is against the bulk semiconductor and the strained contact, whose strain energy is the learned potential's, at the chemical potentials given, which are in the middle of any range that is left free, and against the pure element for any added atoms. That with no reservoir has each cell at the potentials that favour it least, of those that the two crystals allow. A relaxation has settled once its forces are under 0.12 eV/Å and the next step promises under 0.03 eV, or once they are under 0.35 eV/Å and two steps have gained under 0.03 eV.", "check_against_measurements": {"summary": "This method failed its comparison with measurements on such contacts. Against published barriers of 12 compound contacts on Si and Ge, half of them sputtered nitrides and most with one reading, it was 0.30 eV off (root mean square). The difference between two contacts was 0.36 eV off, which is worse than the 0.26 eV of predicting none, and had the right sign in only 7 of 18 pairs that differ by 0.2 eV or more. Three of the nitrides, including the worst miss, had an amorphous layer at the interface, which the calculation lacks, but it fails without them too. SiGe and interface energies are unchecked. So these values are this method's, and aren't known to be a real contact's.", "properties": {}}, "notes": ["every interface is clean and at 0 K; the search lets the outer 3 to 4 Å of each crystal mix, which for a reactive metal can take up most or all of the contact, as that may be only 11 Å thick", "the search is short and can miss the lowest arrangement, and the barriers have no image lowering or band bending", "the k-mesh is shifted to leave out the zone's centre, so states at a band's very edge aren't sampled; a negative barrier means that the Fermi level lies in the band, and its size is rough", "VASP supplied the band edges' small steps from the k-mesh to the true extrema, and the spin–orbit shift"], "caution": "Some of these results are doubtful; see the notes after them.", "electron_barrier_eV": 0.47, "hole_barrier_eV": 0.65, "hse06_band_gap_eV": 1.12, "interface_energy_J_per_m2": 0.68, "interface_energy_with_no_reservoir_J_per_m2": 0.82, "values_are": "means over the cells", "cells_without_a_result": 0, "barrier_standard_error_eV": 0.15, "barrier_standard_error_is": "from these cells' scatter", "chemical_potentials_against_the_elements_eV": {"Si": 0.0, "W": -0.73, "Ir": -0.24}, "cells": [{"contact_face": "(0001)", "contact_strains_percent": [0.8, -1.2], "area_angstrom2": 104.6, "formula": "Ir87Si140W27", "electron_barrier_eV": 0.32, "hole_barrier_eV": 0.79, "interface_energy_J_per_m2": 0.76, "rough_electron_barriers_at_the_semiconductors_upper_and_lower_faces_from_the_field_in_its_middle_eV": [0.4, 0.25], "k_mesh": [6, 2, 1], "largest_force_eV_per_angstrom": 0.046, "relaxation_settled": true, "thickest_mixed_layer_angstrom": 2.1, "contact_atoms": 114, "contact_atoms_over_3.6_angstrom_from_the_semiconductors": 77, "structure_from_the_learned_potential": {"lattice_angstrom": [[0.0, 5.44, 0.0], [-19.232, 0.0, 0.0], [0.955, -0.857, 42.381]], "species": ["Ir", "Ir", "Ir", "W", "W", "Ir", "Ir", "Ir", "Ir", "Ir", "Ir", "W", "Ir", "Ir", "Ir", "W", "W", "Ir", "W", "W", "Ir", "W", "Ir", "Ir", "Ir", "Ir", "Ir", "Ir", "Ir", "Ir", "Ir", "Ir", "Si", "Si", "Si", "Si", "Si", "Si", "Si", "Si", "Si", "Si", "Ir", "Ir", "Si", "Si", "Si", "Si", "Si", "Si", "Si", "Si", "Si", "Si", "Si", "Si", "Si", "Si", "Si", "Si", "Si", "Si", "Si", "Si", "Si", "Si", "Si", "Si", "Si", "Si", "Si", "Si", "Si", "Si", "Si", "Si", "Si", "Si", "Si", "Si", "Si", "Si", "Si", "Si", "Si", "Si", "Si", "Si", "Si", "Si", "Si", "Si", "Si", "Si", "Si", "Si", "Si", "Si", "Si", "Si", "Si", "Si", "Si", "Si", "Si", "Si", "Si", "Si", "Si", "Si", "Si", "Si", "Si", "Si", "Si", "Si", "Si", "Si", "Si", "Si", "Si", "Si", "Si", "Si", "Si", "Si", "Si", "Si", "Si", "Si", "Si", "Si", "Si", "Si", "Si", "Si", "Si", "Si", "Si", "Si", "Si", "Si", "Si", "Si", "Si", "Si", "Si", "Si", "Si", "Si", "Si", "Si", "Si", "Si", "Si", "Si", "Si", "Si", "Si", "Si", "Si", "Si", "Si", "Si", "Si", "Si", "Si", "Si", "Si", "Si", "Si", "Si", "Ir", "Si", "Ir", "Ir", "Ir", "Ir", "Ir", "Ir", "Ir", "Ir", "W", "Ir", "Ir", "Ir", "W", "Ir", "W", "Si", "Ir", "Ir", "Ir", "Ir", "Ir", "Ir", "Ir", "Ir", "Ir", "Ir", "Ir", "Ir", "W", "W", "W", "W", "Ir", "Ir", "Ir", "Ir", "Ir", "Ir", "Ir", "Ir", "Ir", "Ir", "Ir", "Ir", "W", "W", "W", "W", "Ir", "Ir", "Ir", "Ir", "Ir", "Ir", "Ir", "Ir", "Ir", "Ir", "Ir", "Ir", "W", "W", "W", "W", "Ir", "Ir", "Ir", "Ir", "Ir", "Ir", "Ir", "Ir", "Ir", "Ir", "Ir", "Ir", "W", "W", "W", "W"], "cartesian_positions_angstrom": [[-6.471, 0.76, -15.871], [-4.063, 2.104, -15.876], [-13.683, 4.748, -15.838], [-11.234, 0.715, -15.821], [-16.077, 3.393, -15.814], [-4.029, 4.77, -15.847], [-18.472, 2.012, -15.83], [-11.261, 3.411, -15.818], [-16.07, 0.648, -15.821], [-8.845, 4.845, -15.83], [-1.655, 3.437, -15.82], [-1.639, 0.686, -15.806], [-18.47, 4.775, -15.808], [-13.643, 2.045, -15.798], [-8.842, 2.081, -15.805], [-6.44, 3.451, -15.798], [-4.856, 0.731, -13.798], [-12.063, 4.81, -13.707], [-9.613, 3.492, -13.71], [-0.016, 3.365, -13.708], [-2.477, 2.03, -13.686], [-14.472, 0.696, -13.661], [-16.859, 1.992, -13.657], [-7.22, 4.856, -13.672], [-14.459, 3.404, -13.571], [-16.871, 4.734, -13.556], [-12.04, 2.099, -13.528], [-0.047, 0.689, -13.505], [-7.26, 2.116, -13.503], [-2.411, 4.744, -13.502], [-9.657, 0.741, -13.469], [-4.816, 3.43, -13.462], [-4.046, 4.932, -11.793], [-1.197, 2.093, -11.768], [-10.751, 4.794, -11.748], [-5.629, 1.983, -11.762], [-7.909, 3.786, -11.732], [-0.717, 4.691, -11.7], [-10.319, 2.234, -11.666], [-17.644, 3.003, -11.66], [-15.573, 4.298, -11.58], [-13.102, 2.82, -11.499], [-15.364, 1.84, -11.349], [-13.332, 5.184, -11.301], [-17.355, 1.546, -9.746], [-7.755, 5.284, -9.737], [-9.649, 1.327, -9.59], [-15.333, 0.035, -9.596], [-19.204, 5.455, -9.59], [-13.423, 1.516, -9.586], [-1.842, 1.419, -9.567], [-11.523, 5.347, -9.556], [-5.824, 1.268, -9.556], [-3.81, 0.067, -9.549], [-17.29, 2.739, -7.71], [-5.809, 2.725, -7.711], [-7.718, 4.084, -7.709], [-9.594, 2.689, -7.674], [-3.847, 4.062, -7.707], [-15.384, 4.113, -7.665], [-19.188, 4.101, -7.678], [-1.892, 2.782, -7.68], [-11.522, 4.015, -7.652], [-13.472, 2.743, -7.607], [-13.462, 1.336, -5.738], [-9.606, 1.343, -5.753], [-5.769, 1.365, -5.779], [-1.92, 1.366, -5.782], [-17.302, 1.38, -5.779], [-11.527, -0.008, -5.768], [-7.688, -0.003, -5.775], [-3.849, -0.001, -5.782], [0.011, 0.022, -5.763], [-15.395, 0.015, -5.745], [-11.539, 4.08, -3.846], [-7.693, 4.08, -3.846], [-3.846, 4.08, -3.846], [0.0, 4.08, -3.846], [-15.386, 4.08, -3.846], [-9.616, 2.72, -3.846], [-5.77, 2.72, -3.846], [-1.923, 2.72, -3.846], [-17.309, 2.72, -3.846], [-13.462, 2.72, -3.846], [-9.616, 1.36, -1.923], [-5.77, 1.36, -1.923], [-1.923, 1.36, -1.923], [-17.309, 1.36, -1.923], [-13.462, 1.36, -1.923], [-7.693, 0.0, -1.923], [-3.846, 0.0, -1.923], [-19.232, 0.0, -1.923], [-15.386, 0.0, -1.923], [-11.539, 0.0, -1.923], [-7.693, 4.08, 0.0], [-3.846, 4.08, 0.0], [0.0, 4.08, 0.0], [-15.386, 4.08, 0.0], [-11.539, 4.08, 0.0], [-5.77, 2.72, 0.0], [-1.923, 2.72, 0.0], [-17.309, 2.72, 0.0], [-13.462, 2.72, 0.0], [-9.616, 2.72, 0.0], [-5.77, 1.36, 1.923], [-1.923, 1.36, 1.923], [-17.309, 1.36, 1.923], [-13.462, 1.36, 1.923], [-9.616, 1.36, 1.923], [-3.846, 0.0, 1.923], [-19.232, 0.0, 1.923], [-15.386, 0.0, 1.923], [-11.539, 0.0, 1.923], [-7.693, 0.0, 1.923], [-3.846, 4.08, 3.846], [0.0, 4.08, 3.846], [-15.386, 4.08, 3.846], [-11.539, 4.08, 3.846], [-7.693, 4.08, 3.846], [-1.923, 2.72, 3.846], [-17.309, 2.72, 3.846], [-13.462, 2.72, 3.846], [-9.616, 2.72, 3.846], [-5.77, 2.72, 3.846], [-1.921, 1.355, 5.757], [-17.308, 1.354, 5.775], [-13.467, 1.348, 5.771], [-9.623, 1.362, 5.778], [-5.779, 1.36, 5.763], [0.004, -0.004, 5.771], [-15.391, -0.016, 5.783], [-11.543, -0.008, 5.781], [-7.704, 0.004, 5.766], [-3.852, 0.006, 5.76], [-1.918, 2.73, 7.662], [-5.789, 2.743, 7.67], [-3.852, 4.078, 7.669], [-15.392, 4.046, 7.707], [-19.225, 4.073, 7.694], [-7.711, 4.093, 7.692], [-11.547, 4.066, 7.71], [-9.628, 2.718, 7.714], [-13.465, 2.686, 7.712], [-17.315, 2.692, 7.718], [-3.847, 0.066, 9.53], [-1.923, 1.363, 9.56], [-5.767, 1.387, 9.586], [-7.705, 0.046, 9.599], [-13.474, 1.271, 9.611], [-0.021, 5.418, 9.632], [-15.418, 5.378, 9.647], [-11.522, 5.395, 9.658], [-17.328, 1.324, 9.652], [-9.625, 1.376, 9.658], [-5.683, 2.882, 11.395], [-2.05, 2.785, 11.422], [-7.646, 4.13, 11.505], [-13.474, 2.628, 11.516], [-3.828, 4.319, 11.521], [-15.422, 3.972, 11.555], [-0.068, 4.038, 11.55], [-11.525, 3.971, 11.562], [-17.381, 2.641, 11.615], [-9.541, 2.671, 11.646], [-2.687, 1.727, 13.413], [-13.5, 1.367, 13.502], [-9.663, 1.214, 13.567], [-15.351, 5.18, 13.572], [-11.62, 5.17, 13.582], [-17.288, 1.311, 13.604], [-7.243, 5.132, 13.613], [-0.591, 5.028, 13.635], [-2.973, 4.9, 13.659], [-5.549, 2.473, 13.67], [-3.835, 2.669, 15.295], [-6.298, 1.127, 15.359], [-18.253, 5.283, 15.373], [-1.406, 1.211, 15.392], [-6.366, 3.861, 15.406], [-8.718, 5.308, 15.436], [-15.886, 3.925, 15.527], [-13.5, 2.577, 15.527], [-13.506, 5.249, 15.559], [-11.088, 1.241, 15.541], [-11.094, 3.946, 15.543], [-15.881, 1.238, 15.561], [-18.328, 2.602, 15.593], [-1.376, 3.893, 15.568], [-8.734, 2.594, 15.612], [-4.015, 5.246, 15.777], [-3.101, 1.213, 17.615], [-7.884, 1.21, 17.678], [-17.509, 3.952, 17.687], [-5.532, 5.266, 17.679], [-12.699, 1.205, 17.71], [-17.51, 1.208, 17.702], [-7.896, 3.955, 17.712], [-12.697, 3.916, 17.732], [-10.297, 2.574, 17.731], [-0.696, 2.509, 17.711], [-15.105, 5.287, 17.727], [-3.102, 3.899, 17.698], [-15.092, 2.569, 17.728], [-0.667, 5.258, 17.711], [-10.311, 5.287, 17.743], [-5.491, 2.543, 17.714], [-11.102, 1.206, 19.939], [-6.289, 3.922, 19.897], [-1.501, 1.181, 19.902], [-15.914, 3.92, 19.931], [-8.699, 5.294, 19.922], [-3.89, 2.546, 19.885], [-18.317, 5.278, 19.914], [-13.502, 2.557, 19.94], [-11.099, 3.918, 19.942], [-6.293, 1.197, 19.899], [-1.485, 3.902, 19.897], [-15.909, 1.191, 19.935], [-13.502, 5.281, 19.946], [-8.691, 2.569, 19.941], [-3.884, 5.287, 19.887], [-18.307, 2.559, 19.928], [-12.701, 1.201, 22.144], [-7.888, 3.932, 22.127], [-3.088, 1.206, 22.115], [-17.514, 3.919, 22.133], [-12.698, 3.913, 22.15], [-7.89, 1.206, 22.128], [-3.085, 3.921, 22.106], [-17.511, 1.192, 22.134], [-15.112, 5.271, 22.143], [-10.297, 2.564, 22.149], [-5.492, 5.287, 22.115], [-0.688, 2.555, 22.12], [-10.299, 5.284, 22.146], [-5.49, 2.568, 22.117], [-0.688, 5.276, 22.122], [-15.11, 2.554, 22.142], [-11.1, 1.2, 24.354], [-6.29, 3.939, 24.333], [-1.481, 1.201, 24.33], [-15.918, 3.901, 24.345], [-8.696, 5.295, 24.342], [-3.901, 2.58, 24.319], [-18.326, 5.271, 24.342], [-13.516, 2.538, 24.354], [-11.101, 3.918, 24.358], [-6.301, 1.225, 24.324], [-1.485, 3.915, 24.331], [-15.912, 1.177, 24.352], [-13.504, 5.274, 24.349], [-8.687, 2.574, 24.347], [-3.885, 5.289, 24.319], [-18.314, 2.554, 24.341]]}, "structure_relaxed_in_r2scan": {"lattice_angstrom": [[0.0, 5.44, 0.0], [-19.232, 0.0, 0.0], [1.03, -0.739, 42.343]], "species": ["Ir", "Ir", "Ir", "W", "W", "Ir", "Ir", "Ir", "Ir", "Ir", "Ir", "W", "Ir", "Ir", "Ir", "W", "W", "Ir", "W", "W", "Ir", "W", "Ir", "Ir", "Ir", "Ir", "Ir", "Ir", "Ir", "Ir", "Ir", "Ir", "Si", "Si", "Si", "Si", "Si", "Si", "Si", "Si", "Si", "Si", "Ir", "Ir", "Si", "Si", "Si", "Si", "Si", "Si", "Si", "Si", "Si", "Si", "Si", "Si", "Si", "Si", "Si", "Si", "Si", "Si", "Si", "Si", "Si", "Si", "Si", "Si", "Si", "Si", "Si", "Si", "Si", "Si", "Si", "Si", "Si", "Si", "Si", "Si", "Si", "Si", "Si", "Si", "Si", "Si", "Si", "Si", "Si", "Si", "Si", "Si", "Si", "Si", "Si", "Si", "Si", "Si", "Si", "Si", "Si", "Si", "Si", "Si", "Si", "Si", "Si", "Si", "Si", "Si", "Si", "Si", "Si", "Si", "Si", "Si", "Si", "Si", "Si", "Si", "Si", "Si", "Si", "Si", "Si", "Si", "Si", "Si", "Si", "Si", "Si", "Si", "Si", "Si", "Si", "Si", "Si", "Si", "Si", "Si", "Si", "Si", "Si", "Si", "Si", "Si", "Si", "Si", "Si", "Si", "Si", "Si", "Si", "Si", "Si", "Si", "Si", "Si", "Si", "Si", "Si", "Si", "Si", "Si", "Si", "Si", "Si", "Si", "Si", "Si", "Si", "Si", "Ir", "Si", "Ir", "Ir", "Ir", "Ir", "Ir", "Ir", "Ir", "Ir", "W", "Ir", "Ir", "Ir", "W", "Ir", "W", "Si", "Ir", "Ir", "Ir", "Ir", "Ir", "Ir", "Ir", "Ir", "Ir", "Ir", "Ir", "Ir", "W", "W", "W", "W", "Ir", "Ir", "Ir", "Ir", "Ir", "Ir", "Ir", "Ir", "Ir", "Ir", "Ir", "Ir", "W", "W", "W", "W", "Ir", "Ir", "Ir", "Ir", "Ir", "Ir", "Ir", "Ir", "Ir", "Ir", "Ir", "Ir", "W", "W", "W", "W", "Ir", "Ir", "Ir", "Ir", "Ir", "Ir", "Ir", "Ir", "Ir", "Ir", "Ir", "Ir", "W", "W", "W", "W"], "cartesian_positions_angstrom": [[-6.527, 0.604, -15.884], [-4.142, 1.971, -15.856], [-13.752, 4.608, -15.828], [-11.316, 0.589, -15.788], [-16.144, 3.27, -15.819], [-4.107, 4.684, -15.822], [-18.537, 1.9, -15.833], [-11.325, 3.25, -15.778], [-16.14, 0.533, -15.834], [-8.933, 4.706, -15.845], [-1.716, 3.32, -15.832], [-1.709, 0.559, -15.801], [-18.539, 4.648, -15.812], [-13.701, 1.884, -15.822], [-8.941, 1.952, -15.822], [-6.502, 3.33, -15.829], [-4.954, 0.639, -13.665], [-12.145, 4.667, -13.662], [-9.637, 3.373, -13.725], [-0.089, 3.251, -13.754], [-2.54, 1.915, -13.713], [-14.51, 0.587, -13.684], [-16.935, 1.896, -13.639], [-7.309, 4.692, -13.696], [-14.55, 3.226, -13.624], [-16.9, 4.628, -13.543], [-12.134, 1.973, -13.242], [-0.123, 0.57, -13.481], [-7.268, 1.956, -13.683], [-2.456, 4.609, -13.508], [-9.687, 0.643, -13.433], [-4.885, 3.283, -13.551], [-4.071, 4.739, -11.8], [-1.304, 1.994, -11.792], [-10.768, 4.772, -11.737], [-5.914, 2.214, -11.684], [-7.775, 3.716, -11.626], [-0.779, 4.54, -11.693], [-10.15, 2.231, -11.616], [-17.583, 3.056, -11.668], [-15.472, 4.347, -11.632], [-13.188, 3.049, -11.421], [-15.404, 1.881, -11.315], [-13.268, 5.455, -11.305], [-17.378, 1.595, -9.783], [-7.756, 5.314, -9.73], [-9.612, 1.356, -9.536], [-15.305, 0.09, -9.66], [-19.174, 5.401, -9.652], [-13.373, 1.672, -9.589], [-1.849, 1.331, -9.586], [-11.486, 5.406, -9.558], [-5.79, 1.241, -9.583], [-3.823, -0.021, -9.589], [-17.281, 2.752, -7.736], [-5.803, 2.698, -7.721], [-7.693, 4.104, -7.709], [-9.593, 2.736, -7.651], [-3.845, 4.03, -7.707], [-15.378, 4.169, -7.71], [-19.188, 4.096, -7.696], [-1.885, 2.744, -7.71], [-11.525, 4.059, -7.658], [-13.48, 2.778, -7.582], [-13.464, 1.347, -5.734], [-9.594, 1.356, -5.755], [-5.761, 1.362, -5.776], [-1.916, 1.36, -5.789], [-17.297, 1.391, -5.792], [-11.523, 0.014, -5.765], [-7.676, -0.002, -5.77], [-3.842, -0.013, -5.792], [0.016, 0.016, -5.776], [-15.396, 0.02, -5.753], [-11.539, 4.08, -3.846], [-7.693, 4.08, -3.846], [-3.846, 4.08, -3.846], [0.0, 4.08, -3.846], [-15.386, 4.08, -3.846], [-9.616, 2.72, -3.846], [-5.77, 2.72, -3.846], [-1.923, 2.72, -3.846], [-17.309, 2.72, -3.846], [-13.462, 2.72, -3.846], [-9.616, 1.36, -1.923], [-5.77, 1.36, -1.923], [-1.923, 1.36, -1.923], [-17.309, 1.36, -1.923], [-13.462, 1.36, -1.923], [-7.693, 0.0, -1.923], [-3.846, 0.0, -1.923], [-19.232, 0.0, -1.923], [-15.386, 0.0, -1.923], [-11.539, 0.0, -1.923], [-7.693, 4.08, 0.0], [-3.846, 4.08, 0.0], [0.0, 4.08, 0.0], [-15.386, 4.08, 0.0], [-11.539, 4.08, 0.0], [-5.77, 2.72, 0.0], [-1.923, 2.72, 0.0], [-17.309, 2.72, 0.0], [-13.462, 2.72, 0.0], [-9.616, 2.72, 0.0], [-5.77, 1.36, 1.923], [-1.923, 1.36, 1.923], [-17.309, 1.36, 1.923], [-13.462, 1.36, 1.923], [-9.616, 1.36, 1.923], [-3.846, 0.0, 1.923], [-19.232, 0.0, 1.923], [-15.386, 0.0, 1.923], [-11.539, 0.0, 1.923], [-7.693, 0.0, 1.923], [-3.846, 4.08, 3.846], [0.0, 4.08, 3.846], [-15.386, 4.08, 3.846], [-11.539, 4.08, 3.846], [-7.693, 4.08, 3.846], [-1.923, 2.72, 3.846], [-17.309, 2.72, 3.846], [-13.462, 2.72, 3.846], [-9.616, 2.72, 3.846], [-5.77, 2.72, 3.846], [-1.917, 1.357, 5.758], [-17.304, 1.355, 5.776], [-13.464, 1.357, 5.779], [-9.626, 1.364, 5.781], [-5.777, 1.363, 5.767], [0.009, -0.002, 5.774], [-15.384, -0.015, 5.787], [-11.544, -0.008, 5.785], [-7.704, 0.008, 5.764], [-3.848, 0.008, 5.756], [-1.911, 2.734, 7.659], [-5.782, 2.751, 7.67], [-3.845, 4.084, 7.665], [-15.392, 4.051, 7.716], [-19.223, 4.078, 7.701], [-7.706, 4.098, 7.689], [-11.54, 4.074, 7.723], [-9.621, 2.723, 7.715], [-13.46, 2.693, 7.725], [-17.316, 2.692, 7.72], [-3.838, 0.064, 9.528], [-1.922, 1.377, 9.56], [-5.757, 1.387, 9.576], [-7.693, 0.051, 9.592], [-13.465, 1.288, 9.638], [-0.029, 5.419, 9.641], [-15.411, 5.384, 9.659], [-11.512, 5.403, 9.68], [-17.334, 1.323, 9.656], [-9.611, 1.389, 9.667], [-5.666, 2.872, 11.392], [-2.052, 2.776, 11.431], [-7.613, 4.156, 11.51], [-13.464, 2.637, 11.555], [-3.824, 4.314, 11.502], [-15.428, 3.978, 11.574], [-0.083, 4.048, 11.575], [-11.506, 4.001, 11.608], [-17.394, 2.645, 11.613], [-9.515, 2.702, 11.646], [-2.67, 1.712, 13.415], [-13.551, 1.317, 13.491], [-9.622, 1.32, 13.6], [-15.425, 5.201, 13.568], [-11.575, 5.236, 13.601], [-17.341, 1.351, 13.614], [-7.176, 5.148, 13.618], [-0.636, 5.032, 13.654], [-3.024, 4.897, 13.644], [-5.52, 2.456, 13.664], [-3.852, 2.672, 15.312], [-6.247, 1.092, 15.377], [-18.274, 5.281, 15.4], [-1.409, 1.232, 15.413], [-6.398, 3.816, 15.393], [-8.709, 5.327, 15.417], [-15.893, 3.946, 15.551], [-13.494, 2.543, 15.524], [-13.514, 5.233, 15.553], [-11.072, 1.254, 15.562], [-11.102, 3.97, 15.55], [-15.905, 1.246, 15.561], [-18.337, 2.59, 15.568], [-1.382, 3.882, 15.564], [-8.728, 2.601, 15.596], [-4.006, 5.243, 15.787], [-3.098, 1.21, 17.649], [-7.884, 1.211, 17.673], [-17.521, 3.939, 17.695], [-5.519, 5.25, 17.7], [-12.701, 1.206, 17.718], [-17.508, 1.213, 17.721], [-7.9, 3.95, 17.732], [-12.705, 3.917, 17.727], [-10.28, 2.576, 17.74], [-0.688, 2.519, 17.733], [-15.106, 5.288, 17.725], [-3.104, 3.9, 17.716], [-15.089, 2.573, 17.701], [-0.674, 5.271, 17.678], [-10.3, 5.284, 17.721], [-5.471, 2.542, 17.689], [-11.109, 1.204, 19.93], [-6.3, 3.915, 19.9], [-1.499, 1.195, 19.898], [-15.916, 3.92, 19.92], [-8.697, 5.294, 19.933], [-3.886, 2.553, 19.893], [-18.316, 5.278, 19.915], [-13.505, 2.561, 19.93], [-11.099, 3.917, 19.928], [-6.303, 1.196, 19.9], [-1.482, 3.912, 19.894], [-15.908, 1.19, 19.926], [-13.503, 5.281, 19.917], [-8.692, 2.564, 19.915], [-3.888, 5.283, 19.877], [-18.314, 2.561, 19.908], [-12.7, 1.203, 22.128], [-7.886, 3.932, 22.111], [-3.082, 1.209, 22.094], [-17.507, 3.927, 22.114], [-12.688, 3.91, 22.122], [-7.891, 1.204, 22.114], [-3.08, 3.917, 22.089], [-17.506, 1.191, 22.109], [-15.114, 5.277, 22.112], [-10.3, 2.563, 22.127], [-5.492, 5.28, 22.083], [-0.69, 2.557, 22.105], [-10.302, 5.279, 22.124], [-5.486, 2.563, 22.101], [-0.684, 5.278, 22.101], [-15.107, 2.554, 22.114], [-11.095, 1.196, 24.314], [-6.286, 3.938, 24.291], [-1.487, 1.196, 24.302], [-15.912, 3.908, 24.297], [-8.708, 5.29, 24.3], [-3.887, 2.57, 24.281], [-18.323, 5.274, 24.302], [-13.51, 2.55, 24.305], [-11.103, 3.916, 24.348], [-6.292, 1.213, 24.288], [-1.484, 3.916, 24.294], [-15.906, 1.183, 24.314], [-13.504, 5.271, 24.335], [-8.698, 2.57, 24.331], [-3.883, 5.285, 24.306], [-18.311, 2.554, 24.316]]}}, {"contact_face": "(20-21)", "contact_strains_percent": [-1.2, -3.9], "area_angstrom2": 104.6, "formula": "Ir78Si130W23", "electron_barrier_eV": 0.62, "hole_barrier_eV": 0.5, "interface_energy_J_per_m2": 0.6, "rough_electron_barriers_at_the_semiconductors_upper_and_lower_faces_from_the_field_in_its_middle_eV": [0.77, 0.47], "depth_of_the_deepest_atom_whose_bonding_differs_from_the_bulks_angstrom": 5.6, "k_mesh": [6, 2, 1], "largest_force_eV_per_angstrom": 0.107, "relaxation_settled": true, "thickest_mixed_layer_angstrom": 4.2, "contact_atoms": 101, "contact_atoms_over_3.6_angstrom_from_the_semiconductors": 48, "structure_from_the_learned_potential": {"lattice_angstrom": [[0.0, 5.44, 0.0], [-19.232, 0.0, 0.0], [3.809, 2.453, 37.88]], "species": ["W", "W", "Ir", "Ir", "Ir", "Ir", "Si", "Si", "Ir", "W", "W", "Ir", "Ir", "Ir", "Ir", "Ir", "Si", "Si", "Ir", "Ir", "Si", "Si", "Si", "Si", "Si", "Ir", "Ir", "Si", "Si", "Si", "Ir", "Ir", "Si", "Si", "Si", "Ir", "Si", "Si", "Ir", "Si", "Si", "Si", "Si", "Si", "Si", "Si", "Si", "Si", "Si", "Si", "Si", "Si", "Si", "Si", "Si", "Si", "Si", "Si", "Si", "Si", "Si", "Si", "Si", "Si", "Si", "Si", "Si", "Si", "Si", "Si", "Si", "Si", "Si", "Si", "Si", "Si", "Si", "Si", "Si", "Si", "Si", "Si", "Si", "Si", "Si", "Si", "Si", "Si", "Si", "Si", "Si", "Si", "Si", "Si", "Si", "Si", "Si", "Si", "Si", "Si", "Si", "Si", "Si", "Si", "Si", "Si", "Si", "Si", "Si", "Si", "Si", "Si", "Si", "Si", "Si", "Si", "Si", "Si", "Si", "Si", "Si", "Si", "Si", "Si", "Si", "Si", "Si", "Si", "Si", "Si", "Si", "Si", "Si", "Si", "Si", "Si", "Si", "Si", "Si", "Si", "Si", "Si", "Ir", "Ir", "Si", "Ir", "Si", "Ir", "Si", "Si", "Si", "Ir", "Si", "Si", "Ir", "Si", "W", "W", "Si", "Ir", "Ir", "Ir", "Si", "Ir", "Ir", "Ir", "W", "Ir", "Ir", "Ir", "Ir", "Ir", "Ir", "W", "W", "Ir", "Ir", "Ir", "Ir", "Ir", "Ir", "W", "W", "W", "W", "Ir", "Ir", "Ir", "Ir", "Ir", "Ir", "Ir", "Ir", "Ir", "Ir", "Ir", "Ir", "W", "W", "W", "W", "Ir", "Ir", "Ir", "Ir", "Ir", "Ir", "Ir", "Ir", "Ir", "Ir", "Ir", "Ir", "W", "W", "W", "W", "Ir", "Ir", "Ir", "Ir", "Ir", "Ir", "Ir", "Ir", "Ir", "Ir", "Ir", "Ir", "W", "W"], "cartesian_positions_angstrom": [[-0.782, 1.205, -14.033], [-10.603, 4.093, -14.061], [-0.877, 3.915, -13.968], [-5.765, 5.277, -14.005], [-5.752, 2.509, -13.959], [-15.088, 2.639, -13.837], [-12.77, 2.776, -13.759], [-12.778, 0.033, -13.95], [-17.408, 1.23, -13.652], [-17.384, 3.951, -13.651], [-8.016, 1.19, -13.722], [-15.121, 5.326, -14.03], [-8.051, 3.846, -13.592], [-3.568, 3.852, -13.26], [-3.516, 1.154, -13.097], [-10.89, 1.368, -13.541], [-1.986, 5.156, -12.064], [-1.946, 2.532, -12.074], [-18.941, 5.305, -11.847], [-18.88, 2.557, -11.786], [-15.744, 1.141, -11.926], [-14.258, 3.367, -11.563], [-6.956, 4.914, -11.801], [-5.007, 2.508, -11.629], [-9.394, 2.76, -11.959], [-11.819, 3.356, -11.602], [-9.252, 0.063, -11.711], [-4.672, 5.174, -11.559], [-16.982, 3.9, -11.095], [-12.889, -0.389, -10.103], [-15.259, -0.299, -10.047], [-3.071, 3.739, -10.426], [-0.676, 3.99, -10.063], [-11.457, 1.018, -11.187], [-19.273, 1.156, -9.886], [-15.608, 2.425, -9.722], [-5.962, 1.528, -9.62], [-8.108, 0.45, -9.534], [-9.869, 2.038, -9.787], [-4.012, 0.254, -9.199], [-2.261, 1.735, -9.26], [-17.15, 0.77, -8.955], [-11.837, 3.239, -9.034], [-15.243, 4.153, -7.799], [-13.738, 2.344, -8.012], [-7.864, 4.313, -7.734], [-19.215, 3.976, -7.746], [-5.956, 2.869, -7.69], [-3.945, 4.074, -7.549], [-17.173, 2.779, -7.631], [-9.847, 3.061, -7.551], [-13.366, 1.259, -5.903], [-9.714, 1.425, -5.796], [-5.845, 1.443, -5.787], [-1.923, 1.257, -5.628], [-17.232, 1.342, -5.772], [-11.42, -0.197, -5.917], [-7.753, 0.102, -5.744], [-3.937, 0.064, -5.696], [0.056, -0.012, -5.827], [-15.317, -0.025, -5.776], [-1.976, 2.808, -7.293], [-11.539, 4.08, -3.846], [-7.693, 4.08, -3.846], [-3.846, 4.08, -3.846], [0.0, 4.08, -3.846], [-15.386, 4.08, -3.846], [-9.616, 2.72, -3.846], [-5.77, 2.72, -3.846], [-1.923, 2.72, -3.846], [-17.309, 2.72, -3.846], [-13.462, 2.72, -3.846], [-9.616, 1.36, -1.923], [-5.77, 1.36, -1.923], [-1.923, 1.36, -1.923], [-17.309, 1.36, -1.923], [-13.462, 1.36, -1.923], [-7.693, 0.0, -1.923], [-3.846, 0.0, -1.923], [-19.232, 0.0, -1.923], [-15.386, 0.0, -1.923], [-11.539, 0.0, -1.923], [-7.693, 4.08, 0.0], [-3.846, 4.08, 0.0], [0.0, 4.08, 0.0], [-15.386, 4.08, 0.0], [-11.539, 4.08, 0.0], [-5.77, 2.72, 0.0], [-1.923, 2.72, 0.0], [-17.309, 2.72, 0.0], [-13.462, 2.72, 0.0], [-9.616, 2.72, 0.0], [-5.77, 1.36, 1.923], [-1.923, 1.36, 1.923], [-17.309, 1.36, 1.923], [-13.462, 1.36, 1.923], [-9.616, 1.36, 1.923], [-3.846, 0.0, 1.923], [-19.232, 0.0, 1.923], [-15.386, 0.0, 1.923], [-11.539, 0.0, 1.923], [-7.693, 0.0, 1.923], [-3.846, 4.08, 3.846], [0.0, 4.08, 3.846], [-15.386, 4.08, 3.846], [-11.539, 4.08, 3.846], [-7.693, 4.08, 3.846], [-1.923, 2.72, 3.846], [-17.309, 2.72, 3.846], [-13.462, 2.72, 3.846], [-9.616, 2.72, 3.846], [-5.77, 2.72, 3.846], [-1.922, 1.328, 5.753], [-17.283, 1.309, 5.762], [-13.458, 1.367, 5.806], [-9.643, 1.383, 5.776], [-5.795, 1.423, 5.814], [0.02, -0.016, 5.75], [-15.356, -0.022, 5.765], [-11.567, 0.001, 5.771], [-7.716, 0.046, 5.762], [-3.867, 0.02, 5.761], [-15.364, 3.976, 7.609], [-1.869, 2.685, 7.664], [-5.84, 2.899, 7.714], [-3.803, 4.099, 7.681], [-9.691, 2.797, 7.667], [-11.614, 4.11, 7.708], [-7.809, 4.254, 7.759], [-17.221, 2.567, 7.734], [-19.136, 3.942, 7.56], [-13.469, 2.612, 7.83], [-19.287, -0.448, 9.61], [-3.828, 0.2, 9.459], [-5.8, 1.494, 9.574], [-1.748, 1.375, 9.639], [-7.911, 0.387, 9.607], [-9.953, 1.773, 9.766], [-11.34, 5.218, 9.794], [-16.601, 1.586, 9.853], [-15.444, 4.794, 9.79], [-14.046, 1.526, 9.983], [-17.467, 5.209, 11.099], [-13.352, 4.998, 11.052], [-0.869, 3.302, 11.158], [-10.56, 3.532, 11.302], [-8.407, 4.41, 11.396], [-15.401, 2.964, 11.366], [-3.88, 4.77, 11.573], [-0.412, 0.755, 11.804], [-5.493, 2.374, 11.732], [-1.912, 4.498, 12.9], [-11.795, 4.978, 13.031], [-16.62, 1.262, 12.916], [-7.067, 3.599, 13.117], [-11.766, 2.37, 13.093], [-13.962, 1.033, 13.141], [-7.169, 0.881, 13.202], [-16.812, 3.706, 13.13], [-19.044, 2.518, 13.368], [-4.34, 0.891, 13.367], [-18.561, 5.225, 13.667], [-2.299, 2.114, 13.497], [-13.801, 3.675, 13.409], [-9.386, 2.249, 13.507], [-9.432, 4.993, 13.502], [-4.492, 3.645, 13.626], [-15.77, 5.162, 14.734], [-15.689, 2.411, 15.064], [-6.054, 5.015, 15.213], [-1.144, 0.972, 15.337], [-6.054, 2.233, 15.274], [-10.952, 3.659, 15.275], [-10.991, 0.936, 15.248], [-1.198, 3.721, 15.423], [-13.247, 5.063, 15.596], [-8.332, 0.906, 15.596], [-3.443, 5.032, 15.65], [-3.446, 2.302, 15.696], [-13.184, 2.294, 15.621], [-17.872, 3.686, 15.797], [-8.343, 3.626, 15.584], [-17.818, 1.037, 15.816], [-14.71, 0.971, 17.354], [-5.021, 3.667, 17.431], [-9.864, 5.034, 17.371], [-0.205, 2.328, 17.521], [-14.679, 3.675, 17.418], [-5.01, 0.928, 17.428], [-9.866, 2.291, 17.376], [-0.198, 5.036, 17.515], [-16.865, 5.066, 17.873], [-7.25, 2.294, 17.74], [-16.866, 2.339, 17.909], [-7.255, 5.016, 17.744], [-12.118, 0.951, 17.757], [-2.442, 3.679, 17.83], [-12.113, 3.685, 17.734], [-2.425, 0.946, 17.853], [-18.393, 0.956, 19.675], [-8.792, 3.687, 19.501], [-13.611, 5.041, 19.561], [-3.982, 2.304, 19.579], [-18.403, 3.675, 19.676], [-8.78, 0.959, 19.512], [-13.608, 2.32, 19.563], [-3.982, 5.02, 19.599], [-1.397, 5.026, 19.997], [-11.016, 2.32, 19.888], [-1.401, 2.313, 19.999], [-11.021, 5.056, 19.873], [-15.808, 0.962, 20.01], [-6.211, 3.67, 19.924], [-15.818, 3.686, 20.027], [-6.205, 0.94, 19.889], [-2.971, 0.936, 21.763], [-12.494, 3.685, 21.731], [-17.336, 5.027, 21.816], [-7.722, 2.326, 21.645], [-2.944, 3.671, 21.744], [-12.495, 0.948, 21.715], [-17.339, 2.31, 21.827], [-7.725, 5.064, 21.7], [-5.208, 5.01, 22.143], [-14.723, 2.304, 22.133], [-5.175, 2.325, 22.128], [-14.723, 5.044, 22.133], [-0.386, 0.938, 22.122], [-9.96, 3.72, 21.95], [-0.315, 3.668, 22.152], [-9.931, 0.969, 21.99]]}, "structure_relaxed_in_r2scan": {"lattice_angstrom": [[0.0, 5.44, 0.0], [-19.232, 0.0, 0.0], [3.805, 2.377, 37.881]], "species": ["W", "W", "Ir", "Ir", "Ir", "Ir", "Si", "Si", "Ir", "W", "W", "Ir", "Ir", "Ir", "Ir", "Ir", "Si", "Si", "Ir", "Ir", "Si", "Si", "Si", "Si", "Si", "Ir", "Ir", "Si", "Si", "Si", "Ir", "Ir", "Si", "Si", "Si", "Ir", "Si", "Si", "Ir", "Si", "Si", "Si", "Si", "Si", "Si", "Si", "Si", "Si", "Si", "Si", "Si", "Si", "Si", "Si", "Si", "Si", "Si", "Si", "Si", "Si", "Si", "Si", "Si", "Si", "Si", "Si", "Si", "Si", "Si", "Si", "Si", "Si", "Si", "Si", "Si", "Si", "Si", "Si", "Si", "Si", "Si", "Si", "Si", "Si", "Si", "Si", "Si", "Si", "Si", "Si", "Si", "Si", "Si", "Si", "Si", "Si", "Si", "Si", "Si", "Si", "Si", "Si", "Si", "Si", "Si", "Si", "Si", "Si", "Si", "Si", "Si", "Si", "Si", "Si", "Si", "Si", "Si", "Si", "Si", "Si", "Si", "Si", "Si", "Si", "Si", "Si", "Si", "Si", "Si", "Si", "Si", "Si", "Si", "Si", "Si", "Si", "Si", "Si", "Si", "Si", "Si", "Si", "Ir", "Ir", "Si", "Ir", "Si", "Ir", "Si", "Si", "Si", "Ir", "Si", "Si", "Ir", "Si", "W", "W", "Si", "Ir", "Ir", "Ir", "Si", "Ir", "Ir", "Ir", "W", "Ir", "Ir", "Ir", "Ir", "Ir", "Ir", "W", "W", "Ir", "Ir", "Ir", "Ir", "Ir", "Ir", "W", "W", "W", "W", "Ir", "Ir", "Ir", "Ir", "Ir", "Ir", "Ir", "Ir", "Ir", "Ir", "Ir", "Ir", "W", "W", "W", "W", "Ir", "Ir", "Ir", "Ir", "Ir", "Ir", "Ir", "Ir", "Ir", "Ir", "Ir", "Ir", "W", "W", "W", "W", "Ir", "Ir", "Ir", "Ir", "Ir", "Ir", "Ir", "Ir", "Ir", "Ir", "Ir", "Ir", "W", "W"], "cartesian_positions_angstrom": [[-0.87, 1.28, -14.081], [-10.664, 4.182, -14.08], [-0.915, 3.986, -14.011], [-5.842, 5.345, -14.004], [-5.805, 2.563, -13.97], [-15.112, 2.687, -13.837], [-12.788, 2.864, -13.676], [-12.816, 0.16, -13.986], [-17.449, 1.305, -13.638], [-17.406, 4.0, -13.611], [-8.124, 1.262, -13.736], [-15.174, 5.387, -14.012], [-8.098, 3.914, -13.607], [-3.587, 3.886, -13.228], [-3.595, 1.196, -13.036], [-10.949, 1.424, -13.361], [-2.016, 5.207, -12.095], [-1.968, 2.555, -12.072], [-18.966, 5.366, -11.865], [-18.918, 2.613, -11.74], [-15.71, 1.198, -11.926], [-14.273, 3.464, -11.564], [-7.003, 4.934, -11.808], [-5.087, 2.54, -11.592], [-9.445, 2.894, -11.933], [-11.835, 3.456, -11.512], [-9.277, 0.073, -11.633], [-4.748, 5.203, -11.532], [-16.979, 4.007, -11.152], [-12.935, -0.306, -10.016], [-15.302, -0.218, -9.998], [-3.134, 3.764, -10.41], [-0.736, 4.059, -10.058], [-11.488, 1.101, -11.071], [-19.3, 1.176, -9.884], [-15.634, 2.503, -9.765], [-5.966, 1.48, -9.597], [-8.135, 0.474, -9.502], [-9.852, 2.113, -9.745], [-3.981, 0.246, -9.187], [-2.278, 1.766, -9.266], [-17.193, 0.864, -8.986], [-11.849, 3.312, -9.011], [-15.274, 4.148, -7.791], [-13.745, 2.366, -8.024], [-7.903, 4.316, -7.736], [-19.24, 4.034, -7.734], [-5.982, 2.872, -7.692], [-3.962, 4.063, -7.545], [-17.21, 2.798, -7.625], [-9.974, 3.224, -7.391], [-13.362, 1.245, -5.938], [-9.694, 1.443, -5.802], [-5.845, 1.453, -5.795], [-1.921, 1.256, -5.63], [-17.232, 1.353, -5.764], [-11.368, -0.215, -5.914], [-7.742, 0.11, -5.748], [-3.939, 0.07, -5.705], [0.06, 0.002, -5.812], [-15.318, -0.032, -5.783], [-1.972, 2.816, -7.292], [-11.539, 4.08, -3.846], [-7.693, 4.08, -3.846], [-3.846, 4.08, -3.846], [0.0, 4.08, -3.846], [-15.386, 4.08, -3.846], [-9.616, 2.72, -3.846], [-5.77, 2.72, -3.846], [-1.923, 2.72, -3.846], [-17.309, 2.72, -3.846], [-13.462, 2.72, -3.846], [-9.616, 1.36, -1.923], [-5.77, 1.36, -1.923], [-1.923, 1.36, -1.923], [-17.309, 1.36, -1.923], [-13.462, 1.36, -1.923], [-7.693, 0.0, -1.923], [-3.846, 0.0, -1.923], [-19.232, 0.0, -1.923], [-15.386, 0.0, -1.923], [-11.539, 0.0, -1.923], [-7.693, 4.08, 0.0], [-3.846, 4.08, 0.0], [0.0, 4.08, 0.0], [-15.386, 4.08, 0.0], [-11.539, 4.08, 0.0], [-5.77, 2.72, 0.0], [-1.923, 2.72, 0.0], [-17.309, 2.72, 0.0], [-13.462, 2.72, 0.0], [-9.616, 2.72, 0.0], [-5.77, 1.36, 1.923], [-1.923, 1.36, 1.923], [-17.309, 1.36, 1.923], [-13.462, 1.36, 1.923], [-9.616, 1.36, 1.923], [-3.846, 0.0, 1.923], [-19.232, 0.0, 1.923], [-15.386, 0.0, 1.923], [-11.539, 0.0, 1.923], [-7.693, 0.0, 1.923], [-3.846, 4.08, 3.846], [0.0, 4.08, 3.846], [-15.386, 4.08, 3.846], [-11.539, 4.08, 3.846], [-7.693, 4.08, 3.846], [-1.923, 2.72, 3.846], [-17.309, 2.72, 3.846], [-13.462, 2.72, 3.846], [-9.616, 2.72, 3.846], [-5.77, 2.72, 3.846], [-1.92, 1.333, 5.754], [-17.268, 1.309, 5.752], [-13.449, 1.373, 5.797], [-9.638, 1.404, 5.792], [-5.791, 1.43, 5.824], [0.031, -0.001, 5.732], [-15.344, -0.016, 5.747], [-11.557, 0.014, 5.765], [-7.714, 0.055, 5.77], [-3.863, 0.02, 5.779], [-15.35, 3.984, 7.581], [-1.841, 2.703, 7.655], [-5.83, 2.913, 7.721], [-3.784, 4.104, 7.713], [-9.686, 2.815, 7.697], [-11.614, 4.139, 7.706], [-7.8, 4.27, 7.769], [-17.201, 2.558, 7.724], [-19.092, 3.947, 7.527], [-13.454, 2.622, 7.81], [-19.226, -0.494, 9.588], [-3.808, 0.225, 9.483], [-5.782, 1.52, 9.595], [-1.674, 1.309, 9.582], [-7.915, 0.404, 9.64], [-9.971, 1.792, 9.788], [-11.333, 5.224, 9.809], [-16.578, 1.615, 9.868], [-15.393, 4.891, 9.715], [-14.043, 1.557, 9.947], [-17.414, 5.184, 11.064], [-13.336, 5.057, 11.083], [-0.741, 3.138, 11.09], [-10.62, 3.55, 11.368], [-8.434, 4.374, 11.386], [-15.375, 3.089, 11.286], [-3.729, 4.944, 11.657], [-0.344, 0.673, 11.801], [-5.524, 2.448, 11.731], [-1.778, 4.326, 12.76], [-11.84, 4.972, 13.072], [-16.582, 1.246, 12.881], [-7.106, 3.605, 13.132], [-11.83, 2.383, 13.164], [-14.098, 0.958, 13.282], [-7.225, 0.897, 13.206], [-16.743, 3.663, 13.12], [-18.971, 2.38, 13.403], [-4.494, 0.943, 13.405], [-18.494, 5.123, 13.653], [-2.317, 2.033, 13.49], [-13.858, 3.65, 13.411], [-9.41, 2.228, 13.489], [-9.432, 5.0, 13.497], [-4.454, 3.676, 13.617], [-15.769, 5.058, 15.015], [-15.725, 2.342, 15.063], [-6.059, 5.024, 15.219], [-1.187, 0.93, 15.323], [-6.082, 2.246, 15.289], [-10.969, 3.644, 15.3], [-11.004, 0.932, 15.222], [-1.201, 3.709, 15.333], [-13.226, 5.038, 15.61], [-8.34, 0.906, 15.605], [-3.489, 4.991, 15.687], [-3.467, 2.304, 15.687], [-13.21, 2.282, 15.64], [-17.905, 3.613, 15.818], [-8.371, 3.624, 15.562], [-17.863, 1.008, 15.783], [-14.713, 0.943, 17.371], [-5.032, 3.654, 17.432], [-9.884, 5.029, 17.374], [-0.223, 2.304, 17.516], [-14.693, 3.666, 17.41], [-5.021, 0.939, 17.406], [-9.873, 2.273, 17.372], [-0.22, 5.012, 17.494], [-16.885, 5.025, 17.888], [-7.275, 2.286, 17.747], [-16.886, 2.309, 17.918], [-7.267, 5.002, 17.739], [-12.124, 0.945, 17.783], [-2.436, 3.656, 17.836], [-12.12, 3.662, 17.758], [-2.437, 0.924, 17.83], [-18.409, 0.934, 19.659], [-8.807, 3.668, 19.503], [-13.611, 5.026, 19.558], [-3.992, 2.288, 19.558], [-18.427, 3.66, 19.652], [-8.807, 0.935, 19.495], [-13.608, 2.309, 19.559], [-3.99, 4.999, 19.564], [-1.408, 5.008, 20.003], [-11.027, 2.294, 19.906], [-1.405, 2.3, 19.992], [-11.033, 5.037, 19.896], [-15.803, 0.941, 19.998], [-6.223, 3.663, 19.906], [-15.827, 3.661, 20.015], [-6.213, 0.921, 19.865], [-2.962, 0.921, 21.771], [-12.507, 3.666, 21.774], [-17.343, 5.015, 21.765], [-7.699, 2.286, 21.6], [-2.937, 3.644, 21.722], [-12.508, 0.926, 21.714], [-17.344, 2.29, 21.772], [-7.702, 5.038, 21.675], [-5.167, 5.005, 22.065], [-14.748, 2.282, 22.132], [-5.156, 2.292, 22.095], [-14.752, 5.025, 22.127], [-0.388, 0.92, 22.145], [-9.941, 3.681, 21.936], [-0.322, 3.64, 22.206], [-9.908, 0.928, 22.046]]}}], "notes_on_the_results": {"notes": ["in all of its cells the two crystals have mixed, so the interface isn't abrupt: the barrier there is that of the mixed layer found, and not of the contact's own crystal and face, and the interface energy includes the heat of that reaction, as far as this thin cell and short search let it go", "the search could add or remove atoms at the chemical potentials given, as if from a reservoir, and the interface energy includes what that gained; had the two crystals been their only source, with pure elements left over, the same cells would give 0.82 J/m², or less if those elements reacted in turn"]}, "run_times": ["structure search with the learned potential PET-MAD, 2 runs (231 to 254 atoms): 1,118 to 1,261 s each on 16 vCPUs (AMD EPYC).", "r²SCAN relaxation in our DFT code, 2 runs (231 to 254 atoms): 1,280 to 2,598 s each on 60 vCPUs (Intel Xeon).", "r²SCAN single point in our DFT code (254 atoms): 2,290 s on 60 vCPUs (Intel Xeon).", "r²SCAN single point in our DFT code (231 atoms): 415 s on 60 vCPUs (Intel Xeon)."]}